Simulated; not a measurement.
{"formula": "Cr3C2", "space_group": "Pnma", "property": "the elastic constants, and the bulk, shear and Young's moduli", "method": {"name": "small strains, starting from the crystal as relaxed in BLYP", "program": "our DFT code", "run_in": "BLYP", "as_run": ["Our DFT code strained the relaxed crystal, in BLYP."], "in_general": "The cell is strained slightly along each independent direction, its atoms are relaxed, and the elastic constants are read from the stresses, in the ground state's own method and magnetic order. The moduli are Hill's means for a dense polycrystal at 0 K. They say how a perfect crystal gives at first, and nothing of when it yields or breaks. Our DFT code, VASP or ABINIT gives the forces and stresses, and our own scripts fit the constants to them. Outside our DFT code they also relax the atoms, and they correct VASP's stress for its cutoff."}, "notes": ["Our DFT code strained the relaxed crystal, in BLYP."], "values": {"bulk_modulus_in_GPa": 284, "shear_modulus_in_GPa": 142, "Young's_modulus_in_GPa": 365}, "structure": {"cell": {"a": 5.563, "b": 2.826, "c": 11.577}, "sites": [["Cr", "4c", 0.0186, 0.25, 0.0955], ["Cr", "4c", 0.1902, 0.25, 0.7257], ["Cr", "4c", 0.3678, 0.25, 0.9304], ["C", "4c", 0.0962, 0.25, 0.2949], ["C", "4c", 0.2382, 0.25, 0.5469]], "relaxed_in": "BLYP", "starting_structure": "a measured one from the Crystallography Open Database"}, "notes_on_the_results": {"notes": ["Elastic constants in GPa (atoms relaxed under strains of about 2%, x along a and y in the plane of a and b): C₁₁ = 406, C₁₂ = 190, C₁₃ = 223, C₂₂ = 505, C₂₃ = 201, C₃₃ = 422, C₄₄ = 196, C₅₅ = 108, C₆₆ = 197.", "A polycrystal, by Hill's mean: bulk modulus 284 GPa, shear modulus 142 GPa, Young's modulus 365 GPa, Poisson's ratio 0.29."]}, "run_times": {"this_calculation": ["Our DFT code, BLYP relaxation in a fixed cell for the elastic constants, 6 runs (20 atoms, 1,728 k-points): from 3.4 min to 8.6 min (both of those: 7 steps) on 16 vCPUs, summing to 32 min."]}}